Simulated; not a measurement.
{"formula": "BaP", "space_group": "C2/m", "property": "refractive index and optical absorption", "method": {"name": "r²SCAN+rVV10 by independent particles, moved to HSE06's gap, without excitons, local fields, phonons or spin–orbit coupling", "program": "dft"}, "notes": ["Coordinates of k are in the reciprocal axes of the conventional cell."], "caution": "Some of these results are doubtful; see the notes after them.", "structure": {"cell": {"a": 11.118, "b": 4.471, "c": 4.966, "beta": 98.43}, "sites": [["Ba", "4i", 0.1281, 0, 0.227], ["P", "4i", 0.4173, 0, 0.3396]], "relaxed_in": "r²SCAN+rVV10", "starting_structure": "a calculated one from the Alexandria database"}, "values": {"refractive_index_at_589_nm": null, "onset_of_direct_absorption_at_1_per_μm_eV": null}, "ground_state": {"method": "r²SCAN+rVV10", "program": "dft", "energy_above_hull_meV_per_atom": 32, "magnetic_order": "none"}, "notes_on_the_results": {"notes": ["The unshifted direct gap is under 0.15 eV. The dipoles grow as one over that gap, and a shift doesn't shrink them, so the absorption near the edge can be far too high. So none of the figures in these notes is given as a value.", "Optical spectrum by independent particles, in the DFT code with r²SCAN+rVV10, without excitons, local fields, phonons or spin–orbit coupling. Every transition is moved up by 0.29 eV, which makes the least direct gap 0.36 eV, as in HSE06. That is also its band gap.", "The transition across r²SCAN+rVV10's least direct gap, at the zone-boundary point k = (1, 0, 0), is forbidden or nearly so: its Kane energy 2|p|²/m is under 0.01 eV. The first one at that point whose mean Kane energy is 1 eV or more lies 1.84 eV higher.", "Averaged over polarisations, absorption reaches 1 per μm (10⁴ cm⁻¹) at 0.47 eV, which is 0.11 eV above the band gap of 0.36 eV, and 10 per μm at 1.47 eV. At 589 nm (2.10 eV) it is 19 per μm.", "Some polarisation reaches 1 per μm at 0.38 eV, and at 1.32 eV all of them do, a spread of 0.94 eV. The first polarisation lies along b and the last at 18° from a, 90° apart.", "Up to 7 eV, the mean ε₂, smoothed by 0.1 eV, has a peak of 12 at 4.6 eV.", "With the ions held, the mean permittivity is 10.42 in the static limit, for a long-wave index of 3.23 and a birefringence of 0.441. At 589 nm the mean refractive index is 3.19 (2.91 at 34° from c, 3.07 along b and 3.56 at 43° from a), with a birefringence of 0.654. That photon's energy lies above the direct gap, so the index there is the real part of a complex one, and can change fast with the wavelength. The mean index doesn't rise from 656 nm to 486, where it is 3.22 and 3.09, so it has no Abbe number.", "Sunlight (AM1.5G) offers 67.4 mA/cm² above the band gap of 0.36 eV, of which a film 500 nm thick on a mirror, with no reflection at its front, absorbs 61.6. With only the radiative loss of a perfect absorber with that gap, the film's efficiency would be 7.0%.", "The shift exceeds the gap that it corrects, so the strength of the absorption near the edge is uncertain. Local fields, which are strong in a molecule or a molecular ion, would lower the index most along its bonds, and can halve the birefringence.", "The remaining notes are on the crystal's structure and ground state.", "Another structure of this formula, one built by analogy with a form of SrP, in space group P-62m, lies 29 meV per atom below the crystal.", "In r²SCAN+rVV10, a gap as narrow as this crystal's is often half the real one, or less."], "on_the_method": {"known_error": "Our tests don't cover a spectrum that fails its checks."}}, "run_times": {"this_property": ["HSE06 single point with band energies, 2 runs (4 atoms, 144 k-points): 11 s (bands at 2 k-points) and 11 s (bands at 5 k-points) on 16 vCPUs (AMD EPYC).", "r²SCAN+rVV10 single point with independent-particle optics (4 atoms, 240 k-points, 120-point k-mesh for the optics, 48 bands, k·p interpolation between the k-points): 25 s on 4 vCPUs (AMD EPYC).", "r²SCAN+rVV10 single point with independent-particle optics (4 atoms, 240 k-points, 1 k-point for the optics, 17 empty bands): 15 s on 4 vCPUs (AMD EPYC).", "Together these used 8.5 vCPU-minutes."]}}